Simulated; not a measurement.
{"fragment": "Al(CH3CH(CH2)CH3)3", "formula": "AlC12H27", "abbreviations": {"CH3CH(CH2)CH3": "isobutyl, C4H9"}, "face": "NiAl(110)", "about": "Part of a network of reactions for the thermal atomic layer deposition of NiAl on itself. The slab was cut from the crystal at rev-vdW-DF2's lattice (a = 2.881 Å), and is 6.2 Å thick, with its lowest 50% of atoms held and Al and Ni outermost. In rev-vdW-DF2 it had the lowest surface energy of 8 endings of 5 low-index faces that aren't polar, each in its smallest cell, at chemical potentials midway between those of the film's equilibria with its two neighbouring solids. In rev-vdW-DF2's tests of this slab with Cl, CO and an adatom, a finer k-mesh than the energies' moved an energy of adsorption by up to 0.02 eV (1.2%), a wider cell (where the site was the same) by 0.01 eV (1.1%), and more held layers by 0.04 eV (2.9%), where the percentages are of those energies' mean size.", "method": "Plane-wave PAW DFT. rev-vdW-DF2 made the structures and vibrations, from starts that learned potentials proposed, and r²SCAN+rVV10, optB88-vdW and RPBE are single points on those structures. optB88-vdW is close kin to rev-vdW-DF2, so their agreement shows little, and RPBE has no dispersion, so it binds large fragments too weakly. A star marks what is adsorbed. Each fragment is alone in its cell on a clean face, where a film that grows is crowded and rough. Energies are electronic, with no zero-point energy unless they say so. The slab is Al56Ni56, with its lowest 56 atoms held, in a cell of 1.64 nm² by 25 Å, with a dipole correction. Its k-mesh is 2×2 shifted for structures and 3×3 for energies, which are extrapolated from a Gaussian smearing of 0.2 eV. Each energy had a search for lower electronic states. rev-vdW-DF2's also tested for a magnet, and the other methods have spin only where it found one. Free molecules and solids were relaxed in rev-vdW-DF2 too, in cells and meshes of their own, and each method has one cutoff for them and the slab. Atoms count as bonded within 1.22 times the sum of their covalent radii plus 0.1 Å, and hollows of different stacking aren't told apart. Wavenumbers are with the slab held still, so by the reduced mass the stretch of a bond to one of its atoms is too low, by up to about half where that atom is much the lighter.", "search": "The learned potential PET-MAD relaxed 112 starts, which were made by bringing the free molecule down onto the face, and as that could put its centre on the slab, 72 more that were docked. It then tried 96 changes to the lowest. Another learned potential relaxed 144 more starts. DFT relaxed 5 of the proposed structures.", "known_errors": ["Against 9 binding energies of H, O and small molecules on Ru, Rh and Ir, derived from measurements, the mean absolute error was 0.33 eV (29% of the mean size) in rev-vdW-DF2, 0.49 (43%) in r²SCAN+rVV10, 0.33 (29%) in optB88-vdW and 0.29 (25%) in RPBE. In rev-vdW-DF2, all of them were too strong. RPBE's error is mostly that of NH₃ and two alkanes, which it binds too weakly or not at all. In rev-vdW-DF2, 7 differences between them of over 0.2 eV (0.61 on average) were 25% off, and 100% had the right sign. So rev-vdW-DF2 missed our pass mark (0.2 eV and 25%, with differences under 50% off and 85% right in sign). Trends between faces are barely tested. No measured case had a halogen, a precursor or a large ligand, or was on Mo or a compound.", "In all 26 whole reactions that were checked against tabulated enthalpies (of metal halides, carbonyls and RuO₄), all four methods put the way from the gaseous precursor to the film too far uphill, by a mean 1.6 to 1.9 eV a molecule (47% to 57% of the mean size). Their spread doesn't show this error, and how it's shared among the steps is unknown.", "A random 75 early fragments were searched again, about three times as hard and from another seed. In rev-vdW-DF2 that found a state over 0.1 eV lower (3% of a mean formation energy) in 6 of them, by at most 0.8 eV. The larger ones among them had had about 50 to 65 starts on PET-MAD, where later ones have 112."], "adsorption_energy_eV": {"reaction": "Al(CH3CH(CH2)CH3)3(g) → Al(CH3CH(CH2)CH3)3*", "rev-vdW-DF2": -1.25, "r²SCAN+rVV10": -1.38, "optB88-vdW": -1.36, "RPBE": 0.62, "range": "2.00 eV, 174% of their mean size (0.13 eV without RPBE)", "signs": "differ, but only by RPBE's"}, "formation_energy_eV": {"reaction": "Al(solid) + 12 CH4(g) → Al(CH3CH(CH2)CH3)3* + 10.5 H2(g)", "rev-vdW-DF2": 6.55, "r²SCAN+rVV10": 7.39, "optB88-vdW": 6.21, "RPBE": 10.27, "range": "4.06 eV, 53% of their mean size (1.18 eV without RPBE)", "signs": "agree"}, "desorption": {"about": "Whole, by detailed balance with an ideal gas, assuming that every collision sticks with no barrier, on 15 sites a nm². It may react sooner. The adsorbate's atoms vibrate harmonically on a rigid slab, with imaginary modes and those under 50 cm⁻¹ raised to that, which understates the entropy of what is loosely bound.", "°C": [200, 300, 400], "rev-vdW-DF2_zero_point_change_on_adsorbing_eV": -0.02, "free_energy_of_adsorption_at_10_Pa_eV": {"rev-vdW-DF2": [0.19, 0.49, 0.78], "r²SCAN+rVV10": [0.06, 0.36, 0.65], "optB88-vdW": [0.08, 0.37, 0.67]}, "log10_rate_constant_per_s": {"rev-vdW-DF2": [5.8, 8.0, 9.6], "r²SCAN+rVV10": [4.4, 6.9, 8.6], "optB88-vdW": [4.6, 7.0, 8.7], "range": [1.4, 1.1, 1.0]}, "unbound_at_this_structure_or_too_weakly_bound_for_a_rate_in": ["RPBE"]}, "in_rev-vdW-DF2": {"bonded": "Al to 2 Al and 2 Ni; C to 1 Al", "bonds_to_the_slab_Å": {"Al1–Ni(s)": [2.64, 2.76], "Al1–Al(s)": [2.73, 3.11], "C15–Al(s)": [2.22]}, "own_bonds_Å": {"Al1–C2": 2.02, "C2–C5": 1.53, "C5–C7": 1.53, "C5–C11": 1.53, "Al1–C15": 2.29, "C15–C18": 1.54, "C18–C20": 1.53, "C18–C24": 1.52, "Al1–C28": 2.02, "C28–C31": 1.55, "C31–C33": 1.53, "C31–C37": 1.53}, "bader_charge_e": -0.26, "bader_charges_e": {"Al1": 1.99, "C2": -0.63, "C5": 0.08, "C7": 0.02, "C11": 0.02, "C15": -0.79, "C18": 0.06, "C20": 0.02, "C24": 0.02, "C28": -0.65, "C31": 0.08, "C33": 0.03, "C37": 0.02}, "work_function_eV": {"clean": 4.87, "with_it": 4.54}, "d_band_centre_of_the_bonded_atoms_when_clean_eV": -1.54, "largest_move_of_a_slab_atom_Å": 0.31, "wavenumbers_cm-1": "21 32 41 50 53 61 70 76 83 93 108 115 119 145 164 176 191 217 231 234 245 254 261 283 294 322 343 363 377 384 398 415 416 507 552 568 586 620 661 797 804 808 885 887 896 926 931 931 936 944 945 986 997 1012 1038 1050 1058 1124 1134 1148 1152 1154 1165 1177 1185 1190 1251 1268 1271 1283 1290 1302 1341 1343 1344 1351 1360 1365 1368 1377 1390 1422 1426 1429 1431 1433 1437 1440 1443 1445 1448 1449 1455 2633 2681 2836 2849 2863 2889 2903 2914 2919 2923 2924 2925 2928 2943 2964 2980 2982 2983 2986 2986 2987 2991 2992 2992 2998 3003 3004", "poses_and_their_eV_above_it_on_the_structures_mesh": [["Al to 2 Al and 2 Ni; C to 1 Al", 0.0], ["Al to 1 Al and 1 Ni; C to 1 Al", 0.03]], "structure_Å": "Al1 0.00 0.00 2.16; C2 -1.02 -1.36 3.23; H3 -0.98 -0.98 4.27; H4 -2.09 -1.31 2.94; C5 -0.61 -2.84 3.26; H6 -0.62 -3.22 2.21; C7 0.82 -3.06 3.76; H8 1.07 -4.13 3.79; H9 1.56 -2.56 3.12; H10 0.93 -2.65 4.79; C11 -1.61 -3.70 4.03; H12 -1.64 -3.40 5.09; H13 -2.62 -3.59 3.62; H14 -1.34 -4.77 3.98; C15 -1.17 1.94 2.50; H16 -0.57 2.87 2.40; H17 -0.74 1.50 3.43; C18 -2.63 2.31 2.85; H19 -3.17 2.56 1.90; C20 -2.67 3.57 3.71; H21 -3.71 3.87 3.93; H22 -2.15 3.41 4.67; H23 -2.17 4.42 3.19; C24 -3.41 1.17 3.50; H25 -3.47 0.29 2.83; H26 -2.93 0.84 4.44; H27 -4.44 1.49 3.72; C28 1.77 0.47 3.00; H29 2.35 -0.47 2.92; H30 2.36 1.22 2.43; C31 1.70 0.92 4.49; H32 0.73 0.61 4.93; C33 2.81 0.25 5.31; H34 2.76 0.56 6.37; H35 3.80 0.53 4.92; H36 2.72 -0.85 5.28; C37 1.81 2.45 4.60; H38 1.71 2.77 5.65; H39 2.79 2.78 4.23; H40 1.04 2.96 4.01; Al(s) 1.36 -1.72 -0.05; Al(s) -1.07 1.68 0.30; Ni(s) -0.95 -0.81 -0.17; Ni(s) 1.27 0.77 -0.17"}, "doubts": ["Some of these results are doubtful; see the notes after them."], "notes_on_the_results": {"doubts": ["In DFT 3 of its 5 starts didn't stay whole, and the lowest of those became Al(CH3CH(CH2)CH3)2* + CH3CH(CH2)CH3*, so this minimum may be a high and short-lived one, whose energy is no guide to how strongly the face binds it."]}, "run_times": ["a search for a fragment's poses with the learned potential PET-MAD (152 atoms): 2,747 s on 16 vCPUs (AMD EPYC).", "relaxations with a learned potential, and not DFT (152 atoms): 35 s on one shared H100.", "rev-vdW-DF2 relaxation of a slab, 6 runs (112 to 152 atoms): 39 to 572 s each on 16 vCPUs (AMD EPYC, Intel Xeon).", "rev-vdW-DF2 single point on a slab, with a search for lower electronic states, 4 runs (112 to 152 atoms): 30 to 604 s each on 16 vCPUs (AMD EPYC).", "r²SCAN+rVV10 single point on a slab, with a search for lower electronic states, 2 runs (112 to 152 atoms): 181 to 350 s each on 16 vCPUs (AMD EPYC).", "optB88-vdW single point on a slab, with a search for lower electronic states, 2 runs (112 to 152 atoms): 49 to 130 s each on 16 vCPUs (AMD EPYC).", "RPBE single point on a slab, with a search for lower electronic states, 2 runs (112 to 152 atoms): 39 to 91 s each on 16 vCPUs (AMD EPYC).", "rev-vdW-DF2 force constants of an adsorbate by finite differences in the DFT code, 7 runs (152 atoms): 948 to 2,012 s each on 16 vCPUs (AMD EPYC, Intel Xeon)."]}